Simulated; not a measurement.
{"formula": "ZnSe", "space_group": "F-43m", "property": "large polarons", "method": {"name": "r²SCAN, by Fröhlich's model and Feynman's solution of it, from the band masses, the Born charges and the vibrations at Γ", "program": "dft", "known_error": "In our tests on six simple semiconductors and halides, the electrons' coupling lay within 20% of the value that follows from measurements in five (listed by Devreese, arXiv:cond-mat/0004497) and was half of it in CuCl (whose measured phonon we took from memory), and holes, edges of d or f bands and compounds of Pb, Bi or Po weren't tested."}, "notes": ["Spin–orbit coupling is left out. Where the edge is made of the p, d or f levels of Se, it can change a mass severalfold, and the other values change with the mass.", "Masses are in electron masses, at the polar phonons' energy from each band edge, and α is the Fröhlich coupling. The model leaves out short-range forces, which can trap a carrier whatever its α.", "The remaining notes are on the crystal's structure and ground state.", "The gap in r²SCAN is typically 20 to 30% too narrow, by our tests."], "structure": {"cell": {"a": 5.666}, "sites": [["Zn", "4a", 0, 0, 0], ["Se", "4c", 0.25, 0.25, 0.25]], "relaxed_in": "r²SCAN", "starting_structure": "a measured one from the Crystallography Open Database"}, "values": {"electron_frohlich_coupling": 0.377, "electron_polaron_binding_meV": 12, "electron_polaron_mass_m_e": 0.13, "hole_frohlich_coupling": 0.85, "hole_polaron_binding_meV": 26, "hole_polaron_mass_m_e": 0.81, "mean_longitudinal_polar_phonon_meV": 31}, "ground_state": {"method": "r²SCAN", "program": "dft", "energy_above_hull_meV_per_atom": 0, "magnetic_order": "none"}, "notes_on_the_results": {"notes": ["ε∞ is 6.41 and ε₀ is 9.47, and 1/ε∞ − 1/ε₀, as a mean over directions, is 0.0505. The longitudinal polar modes that screen most lie at about 31 meV.", "Electrons, at Γ: the conductivity mass is 0.13, and α uses ⟨√m⟩² = 0.13. Summed over the polar modes, α is 0.38, and with a mean phonon of 31 meV the length √(ħ/2mω) is 31.3 Å. The polaron is bound by 11.7 meV, and its mass is 0.13.", "Holes, at Γ: the conductivity mass is 0.69, and α uses ⟨√m⟩² = 0.64, over 3 bands. Summed over the polar modes, α is 0.85, and with a mean phonon of 31 meV the length √(ħ/2mω) is 13.9 Å. The polaron is bound by 26.5 meV, and its mass is 0.81. By direction and band, the masses run from about 0.11 to 2.7 or more, so one mass stands for them only roughly."]}, "run_times": {"this_property": ["r²SCAN DFPT Γ-point phonons, permittivity and Born charges with their ground state (2 atoms, 7×7×7 k-mesh, 8×8×8 k-mesh for the field's response in a reduced basis): 31 s on 4 vCPUs (Intel Xeon).", "r²SCAN single point with band energies (2 atoms, 6×6×6 k-mesh, bands at 49 k-points): 1 s on 4 vCPUs (AMD EPYC).", "Together these used 2.1 vCPU-minutes."]}}